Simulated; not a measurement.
{"title": "Diffusion of Si through RuAl, by Ru vacancies", "series": ["Guests in RuAl, on the Ru site", "Si in intermetallic compounds, on a host atom's site"], "method": "Plane-wave PAW DFT in our DFT code, in a neutral periodic cell of the ideal crystal, of fixed size, at 0 K, with no zero-point energy or spin–orbit coupling. The learned potential PET-MAD-S 1.6 proposed starting structures, and gives none of the values. r²SCAN relaxed them with quicker settings: a 2×2×2 k-mesh, a smearing of 0.2 eV, coarser grids, larger cores for a host's late metals, and plane waves that fade out around 390 eV. r²SCAN's energies are single points at those structures, on a 5×5×5 mesh (interpolated from a coarser one) with that cutoff at 450 eV and a search for lower electronic and magnetic states, and are extrapolated from a smearing of 0.1 eV to none. PBEsol, RPBE and optB86b-vdW gave single points on the coarse mesh, with spin only where r²SCAN has moments and with those structures stretched to each one's own lattice, and take r²SCAN's correction for the mesh.", "search": "The potential found 8 forms and tried 40 paths between them. r²SCAN then made 9 relaxations, screened the saddles that could matter by single points, and made 3 climbing-image elastic bands, from bent starts. No saddle's vibrations were calculated. The search allows one vacancy, within 5.4 Å of the guest, and at most one host atom on a wrong site, so it leaves out clusters of vacancies. This is diffusion through the perfect lattice, while in a real film grain boundaries are often much faster.", "definitions": "The migration barrier is the highest saddle of the lowest path found on which the guest can travel without end, over the defect's lowest form. The pair has to travel as a whole, so the vacancy must also get round the guest, or leave it and come back. A binding energy is positive where the two attract. The activation energies are the highest saddle over the lone guest on its site, with and without the cost of making the vacancy, and hold at low temperature while few guests are paired. But where a vacancy costs less than the binding energy, most guests on these sites are paired in equilibrium, so the one with equilibrium vacancies counts from the pair, and equals the migration barrier. Clusters aren't allowed for. A guest that prefers another sort of site has to pay that difference too. A removed host atom goes to a reservoir at either of two limits. Each is where the host meets that pure element (hexagonal close-packed Ru; face-centred cubic Al) or, if that comes first, where the other element's vacancies cost nothing. Each method has its own limits, which are named as in r²SCAN. These are outer bounds, which ignore antisites, the host's other compounds and any that the guest would form. A relaxation volume is by how much the defect would swell a free crystal, and directions are on the conventional cell's three axes.", "known_errors": "Against measurements, the main method's activation energies with equilibrium vacancies, taken at a pure element's chemical potential or midway between the two and not at these records' narrower limits, were 51% off on average (2.25 eV, and at worst 101% too high, for Mo in MoSi₂) for 10 cases in TiC, ZrC, NbC, NiAl, MoSi₂, TiSi₂, CoSi₂ and TiN, and 9 were too high. That misses our mark for the values. The other functionals erred alike. The cell's size and the search's limits explain a part. The rest, which wasn't tested, is probably that real samples are off stoichiometry, and diffuse by clusters of defects or along boundaries. So diffusion in a real film may be many decades faster. The barrier wasn't checked apart from the other terms. In tests, a final mesh 1.6 times as dense moved 9 barriers by 0.01 eV on average (0.4% of their size, and 0.03 eV at most), and 21 vacancies' formation energies by 0.03 eV on average (1.4% of their size, and 0.13 eV at most). Cells of twice the size moved 14 barriers by 0.09 eV on average (3.0% of their size, and 0.39 eV at most), and 12 vacancies' formation energies by 0.07 eV on average (2.3% of their size, and 0.29 eV at most). VASP in our DFT code's place moved 7 barriers by 0.01 eV on average (0.3% of their size, and 0.02 eV at most), and 4 vacancies' formation energies by 0.01 eV on average (0.3% of their size, and 0.02 eV at most). The search can miss a lower path or form. Of 53 routes that a test searched again, twice as hard and with other potentials, 4 ended with a saddle or a resting form over 0.1 eV lower, and 2 with one that much higher, by up to 23% of the barrier. Binding energies are less sure in proportion. The denser mesh moved 7 of them by 0.03 eV on average (9% of their size, and 0.06 eV at most), and the larger cells moved 10 by 0.04 eV (10%, and 0.14 eV at most).", "doubts": ["Some of these results are doubtful; see the notes after them."], "host": {"name": "RuAl", "structure": "CsCl type", "space_group": "Pm-3m (221)", "r²SCAN lattice constants, Å": [2.983, 2.983, 2.983], "r²SCAN bulk modulus, GPa": 220, "supercell": "108 sites, at least 12.66 Å from their images", "formation energy, eV per atom": {"r²SCAN": -0.71, "PBEsol": -0.63, "RPBE": -0.63, "optB86b-vdW": -0.63}, "r²SCAN mean Bader charges, e": {"Ru": -2.12, "Al": 2.12}, "r²SCAN chemical potentials, in eV from the pure elements'": {"Ru-rich": {"Ru": 0.0, "Al": -1.42}, "Al-rich": {"Ru": -1.42, "Al": 0.0}}}, "values": {"migration barrier, eV": {"r²SCAN": 2.31, "PBEsol": 2.11, "RPBE": 1.96, "optB86b-vdW": 2.03}, "vacancy's formation energy, eV": {"against pure Ru": {"r²SCAN": 1.78, "PBEsol": 1.76, "RPBE": 1.62, "optB86b-vdW": 1.69}, "Ru-rich": {"r²SCAN": 1.78, "PBEsol": 1.76, "RPBE": 1.62, "optB86b-vdW": 1.69}, "Al-rich": {"r²SCAN": 0.35, "PBEsol": 0.51, "RPBE": 0.35, "optB86b-vdW": 0.44}}, "activation energy with equilibrium vacancies, eV": {"Ru-rich": {"PBEsol": 2.71, "RPBE": 2.45, "optB86b-vdW": 2.63}, "Al-rich": {"r²SCAN": 2.31, "PBEsol": 2.11, "RPBE": 1.96, "optB86b-vdW": 2.03}}, "r²SCAN binding energy of a pair 5.17 Å apart, partly with the quicker settings, eV": 0.17, "the path's highest hop that moves the guest": {"in which": "the guest moves 2.6 Å and an atom of Al moves 2.51 Å", "its top over the lowest pair, eV": {"r²SCAN": 2.31, "PBEsol": 2.06, "RPBE": 1.94, "optB86b-vdW": 1.95}}, "directions": "That barrier is for travel in all three dimensions."}, "rates": {"about": "Each is log₁₀ of a rate in s⁻¹, as ν exp(−E/kT) with that functional's energy. ν is 5.4 THz, the frequency in a sine-shaped well of the limiting hop's r²SCAN height, length and mass. That leaves out the entropy and the number of equivalent hops, which can add two or more decades, and an error of 0.1 eV is 0.75 decades at 400 °C.", "one pair's passages over the highest saddle": {"100 °C": {"r²SCAN": -18.5, "PBEsol": -15.7, "RPBE": -13.8, "optB86b-vdW": -14.6}, "400 °C": {"r²SCAN": -4.6, "PBEsol": -3.0, "RPBE": -2.0, "optB86b-vdW": -2.4}, "800 °C": {"r²SCAN": 1.9, "PBEsol": 2.8, "RPBE": 3.5, "optB86b-vdW": 3.2}}}, "the lowest form, in r²SCAN": {"form": "The guest is on a site of Al, 0.22 Å from its centre. Empty or shared site: Ru (2.7 Å from the guest). An atom of Al (2.9 Å from the guest) stands on a site of Ru.", "guest's nearest atoms' distances, Å": {"Ru": [2.38, 2.43, 2.47, 2.47, 2.47, 2.47], "Al": [2.84, 2.84, 2.86, 2.99]}, "guest's Bader charge, e": 0.53, "guest's Bader volume, Å³": 12.2, "guest's moment, μB": 0.0, "relaxation volume, Å³": 0.8}, "the highest saddle, in r²SCAN": {"on a hop in which": "the guest moves 2.6 Å and an atom of Al moves 2.51 Å", "guest's nearest atoms' distances, Å": {"Ru": [2.36, 2.46, 2.46], "Al": [2.45, 2.54, 2.54, 2.68, 3.04]}, "guest's Bader charge, e": -0.22, "guest's Bader volume, Å³": 16.0, "guest's moment, μB": 0.0, "relaxation volume, Å³": 2.5, "atoms around the guest (x y z from it, Å)": "Ru -0.56 -2.22 -0.56; Al 1.73 -0.26 1.73; Ru -0.51 0.67 2.32; Ru 2.32 0.67 -0.51; Al 0.99 -0.87 -2.17; Al -2.17 -0.87 0.99; Al 0.96 2.31 0.96; Al -2.07 -0.81 -2.07; Al 0.94 2.20 -2.06; Al -2.06 2.20 0.94; Ru -0.46 -2.22 2.37; Ru 2.37 -2.22 -0.46"}, "path": {"about": "Energies here are r²SCAN's with the quicker settings, over form A, which is the lowest with the final ones. These hops can be repeated without end, and each round advances the guest by 1.72 Å along [1 -1 -1] on average.", "forms": {"A": {"energy, eV": 0.0, "form": "The guest is on a site of Al, 0.22 Å from its centre. Empty or shared site: Ru (2.7 Å from the guest). An atom of Al (2.9 Å from the guest) stands on a site of Ru."}, "B": {"energy, eV": 0.15, "form": "The guest is on a site of Al, 0.21 Å from its centre. Empty or shared site: Ru (2.6 Å from the guest). An atom of Al (2.7 Å from the guest) stands on a site of Ru."}, "C": {"energy, eV": 1.18, "form": "The guest is on a site of Ru, 0.04 Å from its centre. Empty site: Ru (4.2 Å from the guest)."}}, "hops": [{"from": "A", "to": "B", "in which": "an atom of Ru moves 2.79 Å", "top, eV": 1.92}, {"from": "B", "to": "C", "in which": "the guest moves 2.6 Å and an atom of Al moves 2.51 Å", "top, eV": 2.29}, {"from": "C", "to": "B", "in which": "the guest moves 2.6 Å and an atom of Al moves 2.51 Å", "top, eV": 2.29}, {"from": "B", "to": "A", "in which": "an atom of Ru moves 2.79 Å", "top, eV": 1.92}, {"from": "A", "to": "A", "in which": "an atom of Al moves 3.27 Å", "top, eV": 2.14}]}, "notes_on_the_results": {"doubts": ["The host's atoms are arranged otherwise in the lowest pair than round the lone vacancy. The other methods take r²SCAN's choice for each, which may itself make their binding energies differ."]}, "run_times": ["r²SCAN relaxation of the perfect supercell, in our DFT code (108 atoms): 33 s on 16 vCPUs (AMD EPYC).", "r²SCAN single points at the full cutoff, on the fine mesh with a search for lower electronic states, and on the coarse mesh, in our DFT code, 6 runs (107 to 108 atoms): 848 to 1,358 s each on 16 vCPUs (AMD EPYC, Intel Xeon).", "single points in PBEsol, RPBE, optB86b-vdW, in our DFT code, 4 runs (107 to 108 atoms): 70 to 389 s each on 8 vCPUs (AMD EPYC).", "relaxations of a reference crystal or molecule in each functional, in our DFT code, 8 runs (2 to 8 atoms): 5 to 14 s each on 8 vCPUs (AMD EPYC).", "a search for forms and paths with the learned potential PET-MAD-S 1.6, which only proposes structures (107 atoms): 542 s on 8 vCPUs (AMD EPYC).", "a stretch of the search for the lowest path, which is many r²SCAN relaxations and elastic bands, in our DFT code (107 atoms): 861 s on 16 vCPUs (AMD EPYC).", "a search for single sites' forms with the learned potential PET-MAD-S 1.6, which only proposes structures, 2 runs (107 to 108 atoms): 67 to 161 s each on 4 vCPUs (AMD EPYC).", "r²SCAN relaxations of one site, in our DFT code, 2 runs (107 to 108 atoms): 40 to 70 s each on 8 vCPUs (AMD EPYC)."]}